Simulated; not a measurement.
{"defect": "interstitial Li", "place": "0.3 Å into the amorphous In₃GaZn₂O₈ from interface 2, amorphous In₃GaZn₂O₈ over amorphous HfO₂", "stack": "amorphous HfO₂ on amorphous In₃GaZn₂O₈", "series": ["an interstitial at one place by the interface (at atom O186) in a stack of amorphous HfO₂ on amorphous In₃GaZn₂O₈, by its element"], "model": "The clean cell has 260 atoms and is 11.0 × 11.0 Å in the plane. It repeats 14 Å of amorphous In₃GaZn₂O₈ and 12 Å of amorphous HfO₂, with no vacuum. The periodic stack has 14 Å of amorphous In₃GaZn₂O₈ and 12 Å of amorphous HfO₂, with two abrupt interfaces and no hydrogen. Both glasses were melted and quenched together, with walls to keep their cations from mixing, on the learned potential NEP89, and then annealed on the learned potential PET-MAD, while a restraint kept the layers from polarising along the normal. This one was chosen from 8 that r²SCAN relaxed, by their energies, gaps, built-in fields and odd coordinations. It was quenched as InGaZnO₄, and In then replaced half of the Ga, evenly in depth and on the sites with more neighbours. r²SCAN aged it by keeping whichever of 812 local disturbances lowered it, and relaxed its atoms and its period at a fixed area. The glass rearranged on that replacement, with atoms moving by up to 2.3 Å, so a site may have other neighbours than in the InGaZnO₄ stack. The disorder of so small a cell leaves a built-in field of about 0.4 V/nm in the amorphous In₃GaZn₂O₈, in r²SCAN. It is one model of many possible local structures.", "method": "Plane-wave PAW DFT in our DFT code, with waves that fade out about a cutoff of 510 eV and end at 561, the one k-point (¼, ¼, ¼) and 0.01 eV of Gaussian smearing. The meta-GGA r²SCAN and the screened hybrid HSE06 each relaxed all the atoms, at a fixed lattice. The learned potential PET-MAD, which knows no charge, relaxed 72 starts near this site and proposed 22 forms. Rough neutral single points, and then the relaxed states' orbitals, suggested which charges could be stable with the Fermi level between about -0.2 and 3.9 eV on HSE06's scale below. No charge past ±4 was tried, nor past ±2 in a cell that differs from the clean one only by an O atom or an added H. r²SCAN relaxed the likeliest forms, and some that were built by rule, with the charge +1 or 0. In each charge that it held, it also relaxed any new form among the lowest two that another learned potential found from those forms and 32 or more distortions. That search had two rounds, whose starts and forms are counted together, repeats included. The second had more and other distortions, and handed up to twice as many forms to r²SCAN. HSE06 relaxed the lowest of them and further starts, with the charge +1 or 0. Each charge's lowest state was then solved again, in every functional, with a free spin and a search for lower electronic states. A charge counts only if it stays at the defect. Its periodic images are removed by this study's own solution of Komsa and Pasquarello's model, with a Gaussian charge and a fitted dipole between layers of calculated permittivity, lined up at the far atoms. As a check, HSE06 relaxed each state again in a cell of twice the area, without that search. A layer's band edges are calculated apart, in the same functional on a k-mesh, and lined up by the potential at its inner atoms. They are the bulk material's, and lack a thin layer's confinement, though a monolayer's are those of the lone sheet. A crystal's have r²SCAN's shift from spin–orbit coupling, which nothing else has, and a glass's lie in the tails of its bands. No energy has vibrations or temperature.", "known_errors": "Against 10 measured levels of dangling bonds at Si and SiC under SiO₂, HSE06 was 0.58 eV off on average (28% of the gap). That failed our check, as it did no better between like cases than predicting no change. On Si its +1/0 levels were on average 0.31 eV too low (28%), and its 0/−1 levels 0.13 eV too high (12%). On SiC those of a C adatom over a second-layer C, which may not be the measured centre, were 2.01 eV too high (62%). Against 46 measured levels of main-group defects in bulk crystals, placed in the middle of such stacks' channels, HSE06 gave a value for 43, and was 0.13 eV off on average (7% of the gap). That missed our marks, but beat predicting no change between like cases. Against 24 measured levels of transition metals placed likewise, HSE06 was 0.18 eV off on average (13% of the gap). That passed our check. Against 9 measured levels in insulators, which are less surely assigned, HSE06 gave a value for 7, and was 0.54 eV off on average (8% of the insulator's calculated gap), mostly too low. That missed our marks, but beat predicting no change between like cases. Against 36 measured valence offsets at insulators, HSE06 was 0.73 eV off on average (36% of their size), mostly too low. That missed our marks, but beat predicting no change between like cases. HSE06's isotropic hyperfine couplings were a median of 22% from 9 measured ones. That missed our marks, but beat predicting no change between like cases. A 4×4 k-mesh moved r²SCAN's formation energies of seven defects by up to 0.03 eV (about 1%) in a stack on Si that is 12 Å wide, and a Si vacancy's by 0.18 eV (about 5%) in one of 11 Å. The search for forms had one round unless the method says two, and it can miss a lower one, above all in a glass. After one round, a harder search put some charge over 0.1 eV lower in r²SCAN in 18 of 70 random defects, by 0.55 eV on average (19% of those formation energies) and up to 1.3. After two, a third round did so in 8 of 50 others, by 0.47 eV on average (23% of those formation energies) and up to 1.0. A state with fewer than two unpaired electrons had our DFT code's light search for lower electronic states, and its standard one lowered none of 180 such states. In 139 defects, VASP's r²SCAN levels on the same structures differed by 0.02 eV on average (0.8% of the first layer's HSE06 gap).", "notes": ["None of the other charges that were tried gave HSE06 a deep level in that range. This cell can't show a shallow level."], "conventions": "Edges, levels and orbitals count from each functional's own valence edge of amorphous In₃GaZn₂O₈, where that layer comes nearest to the defect. A formation energy has the Fermi level there, and exchanges atoms with bcc Li. A solid element has its r²SCAN structure, a dense k-mesh, and no spin unless it's Cr, Mn, Fe, Co or Ni. A hybrid's energy for a metal is a doubtful zero, as the program often warned there of an unstable state, and its search lowered Co and Ni by 0.1 to 0.3 eV an atom. Atoms keep their numbers in the clean stack. The near atoms' places count from the defect's centre, with z across the layers. Each is at its periodic image nearest that, so a bond may cross the cell's edge. An IAO charge is an atom's charge in our DFT code's intrinsic atomic orbitals.", "band_edges_eV": {"HSE06": {"amorphous In₃GaZn₂O₈": {"valence": 0.0, "conduction": 2.26}, "amorphous HfO₂": {"valence": 0.03, "conduction": 5.58}}, "HISS": {"amorphous In₃GaZn₂O₈": {"valence": 0.0, "conduction": 3.19}, "amorphous HfO₂": {"valence": 0.03, "conduction": 6.38}}, "TASK": {"amorphous In₃GaZn₂O₈": {"valence": 0.0, "conduction": 2.07}, "amorphous HfO₂": {"valence": -0.16, "conduction": 5.16}}, "r²SCAN": {"amorphous In₃GaZn₂O₈": {"valence": 0.0, "conduction": 1.18}, "amorphous HfO₂": {"valence": -0.08, "conduction": 4.37}}}, "lowest held charges as the Fermi level rises through the gap of amorphous In₃GaZn₂O₈": {"HSE06": ["+1"], "HISS": ["+1"], "TASK": ["+1"], "r²SCAN": ["+1"]}, "charge_states": [{"charge": "+1", "formation_energy_eV": {"HSE06": -4.26, "HISS": -4.92, "r²SCAN": -3.53}, "in_HSE06": {"net_spin_moment_mu_B": 0, "atoms": [{"atom": "Li261", "bonds_angstrom": {"O67": 1.911, "O186": 1.933, "O110": 1.939, "O231": 2.137, "Zn44": 2.569}, "iao_charge": 0.73}, {"atom": "Zn44", "bonds_angstrom": {"O231": 1.952, "O230": 1.957, "O134": 1.957, "O77": 2.03, "Li261": 2.569}, "iao_charge": 1.52, "iao_charge_in_the_clean_stack": 1.53}, {"atom": "O110", "bonds_angstrom": {"Zn49": 1.879, "Zn53": 1.92, "Li261": 1.939, "In13": 2.065}, "bond_angles_degrees": [81.4, 99.4, 101.7, 105.0, 129.4, 144.5], "iao_charge": -1.21, "iao_charge_in_the_clean_stack": -1.21}, {"atom": "O186", "bonds_angstrom": {"Li261": 1.933, "Hf155": 2.044, "Hf169": 2.046}, "bond_angles_degrees": [100.4, 106.8, 132.3], "iao_charge": -0.87, "iao_charge_in_the_clean_stack": -0.9}], "new_bonds_angstrom": {"Zn44–O77": 2.03, "Zn44–O230": 1.96, "Zn44–Li261": 2.57, "O67–Li261": 1.91, "O110–Li261": 1.94, "O186–Li261": 1.93, "O231–Li261": 2.14}, "broken_bonds_angstrom": {"Zn44–O110": 3.14, "Zn44–O186": 2.84}, "largest_move_of_a_host_atom_angstrom": {"within 5 Å": 1.32, "beyond": 0.09}, "included_correction_for_periodic_images_eV": 0.04, "near_atoms_angstrom": {"Li261": [0.0, 0.0, 0.0], "O67": [1.2, -0.4, -1.43], "O186": [-1.14, 1.52, -0.37], "O110": [-0.12, -1.63, 1.04], "O231": [1.55, 0.56, 1.36], "Zn53": [-0.51, -2.36, -0.7], "O94": [-1.37, -0.99, -1.89], "Zn44": [-0.04, 1.27, 2.23], "Hf152": [2.89, 0.31, -0.65], "O98": [-2.85, -1.04, 0.04], "In13": [1.68, -1.53, 2.04], "Hf169": [-2.67, 0.6, -1.36], "O230": [0.3, 2.92, 1.23], "Hf141": [0.08, -0.21, -3.18], "Hf155": [0.09, 3.07, -0.88], "O192": [2.12, 2.35, -0.74], "O189": [0.09, 1.86, -2.71], "O134": [-1.92, 0.89, 2.6], "Zn49": [-1.24, -2.67, 2.14], "O77": [0.16, 1.39, 4.25]}}, "change of HSE06's formation energy in a cell of twice the area, eV": -0.05, "higher_forms_without_the_electronic_search": {"r²SCAN": [{"eV_higher": 0.26, "net_spin_moment_mu_B": 0, "new_bonds_angstrom": {"In24–O231": 2.31, "Zn44–O77": 1.99, "Zn44–O230": 1.92, "Zn44–Li261": 2.59, "O98–Li261": 2.0, "O110–Li261": 1.84, "O134–Li261": 2.2, "O186–Li261": 1.94}, "broken_bonds_angstrom": {"In27–O207": 2.62, "Zn44–O110": 3.39, "Zn44–O186": 3.03, "Hf152–O231": 3.09}}]}}], "charges_tried_and_not_held": {"HSE06": {"0": "an electron lay in the stack's own empty states, wholly or in part"}, "r²SCAN": {"0": "an electron lay in the stack's own empty states, wholly or in part"}}, "agreement_of_the_functionals": {"formation_energies_of_one_sign": "1 of 1"}, "run_times": ["r²SCAN relaxation in our DFT code, 11 runs (260 to 261 atoms): 135 to 877 s each on 16 vCPUs (AMD EPYC, Intel Xeon, Intel Xeon 6975P-C).", "search of the defect's forms with the learned potential PET-MAD, 2 runs (261 atoms): 357 to 615 s each on 16 vCPUs (AMD EPYC).", "r²SCAN single point with a search for lower states in our DFT code, 2 runs (260 to 261 atoms): 209 to 277 s each on 32 vCPUs (AMD EPYC).", "r²SCAN rough single points on the proposed forms in our DFT code, 6 runs (261 atoms): 173 to 296 s each on 16 vCPUs (AMD EPYC, Intel Xeon).", "relaxations with a learned potential, and not DFT, 2 runs (261 atoms): 11 to 16 s each on one shared H100.", "HSE06 relaxation in our DFT code (260 atoms): 35 s on one H200.", "HSE06 single point with a search for lower states in our DFT code, 2 runs (260 to 261 atoms): 1,199 to 1,767 s each on 32 vCPUs (AMD EPYC, Intel Xeon).", "HSE06 relaxation in our DFT code, 2 runs (261 atoms): 501 to 1,130 s each on 32 vCPUs (AMD EPYC).", "HISS single point with a search for lower states in our DFT code (261 atoms): 90 s on one H100.", "HISS single point with a search for lower states in our DFT code (260 atoms): 1,479 s on 32 vCPUs (AMD EPYC).", "TASK single point with a search for lower states in our DFT code (261 atoms): 20 s on one H100.", "TASK single point with a search for lower states in our DFT code (260 atoms): 177 s on 32 vCPUs (AMD EPYC).", "r²SCAN relaxation in our DFT code (260 atoms): 18 s on one H100.", "HSE06 relaxation in our DFT code, 2 runs (520 to 521 atoms): 41 to 65 s each on one H100."]}